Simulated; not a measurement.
{"formula": "CoSnF4", "space_group": "P-1", "property": "refractive index and optical absorption", "method": {"name": "r²SCAN+U by independent particles, moved to HSE06's gap, without excitons, local fields, phonons or spin–orbit coupling", "program": "dft", "known_error": "We have no test on magnets, and in our tests on 54 other crystals with direct gaps over 1.2 eV, it missed the refractive index measured below the gap by 3% on average."}, "notes": ["In a magnet one shift for all transitions is crude, and those within an ion's own shell, which colour many such crystals, are missing.", "The onsets share the error of HSE06's gap. In our tests on 44 magnetic insulators of 3d metals, HSE06 missed the measured gap, mostly an edge of absorption, by 0.7 eV on average, and was usually too wide.", "The remaining notes are on the crystal's structure and ground state.", "In our tests on five chlorides and bromides, the gap in r²SCAN with a U was up to 1.5 eV too narrow. We have tested no fluoride, whose gap may be several eV too narrow.", "r²SCAN+U can choose the wrong magnetic order, or give one to a crystal that really has none."], "values": {"refractive_index_at_long_wavelengths": 1.77, "electronic_permittivity": 3.12, "refractive_index_at_589_nm": 1.81, "refractive_index_at_589_nm_by_polarisation": {"at 45° from c": 1.76, "at 27° from a": 1.8, "at 10° from b": 1.86}, "birefringence_at_long_wavelengths": 0.08, "birefringence_at_589_nm": 0.1, "abbe_number": 26, "onset_of_direct_absorption_at_1_per_μm_eV": 4.53, "onset_above_band_gap_eV": 0.12, "onset_of_direct_absorption_at_10_per_μm_eV": 4.99, "direct_absorption_at_589_nm_per_μm": 0, "efficiency_of_an_ideal_solar_cell_0.5_μm_thick_by_direct_absorption_percent": 0.0}, "structure": {"cell": {"a": 5.039, "b": 5.478, "c": 6.694, "alpha": 72.63, "beta": 70.98, "gamma": 90.05}, "sites": [["Co", "1a", 0, 0, 0], ["Co", "1e", 0.5, 0.5, 0], ["Sn", "2i", 0.2304, 0.7338, 0.5675], ["F", "2i", 0.0199, 0.976, 0.3088], ["F", "2i", 0.1814, 0.4549, 0.3034], ["F", "2i", 0.2385, 0.3499, 0.8739], ["F", "2i", 0.3431, 0.8256, 0.8752]], "relaxed_in": "r²SCAN+U (U = 2.3 eV on Co)", "starting_structure": "a calculated one from the Alexandria database"}, "ground_state": {"method": "r²SCAN+U", "program": "dft", "energy_above_hull_meV_per_atom": 24, "magnetic_order": "antiferromagnetic"}, "notes_on_the_results": {"notes": ["Every transition is moved up by 0.82 eV, which makes the least direct gap 4.41 eV, as in HSE06. That is also its band gap.", "The transition across r²SCAN+U's least direct gap is forbidden or nearly so: its Kane energy 2|p|²/m is under 0.01 eV. The first transition at that point whose mean Kane energy is 1 eV or more lies 0.58 eV higher.", "Some polarisation reaches 1 per μm at 4.50 eV, and at 5.00 eV all of them do, a spread of 0.50 eV. The first polarisation lies at 32° from b and the last nearly perpendicular to the ab plane, 61° apart.", "Up to 11 eV, the mean ε₂, smoothed by 0.1 eV, has peaks of 3.1 at 5.7 eV, 3.5 at 6.8 eV and 2.2 at 9.8 eV."]}, "run_times": {"this_property": ["HSE06 single point with band energies (24 atoms, 18 k-points, bands at 9 k-points, spin-polarised): 92 s on 16 vCPUs (AMD EPYC).", "r²SCAN+U single point with independent-particle optics (24 atoms, 140 k-points, 70-point k-mesh for the optics, 210 bands, k·p interpolation between the k-points, spin-polarised): 2.1 min on 16 vCPUs (AMD EPYC).", "r²SCAN+U single point with independent-particle optics (24 atoms, 140 k-points, 1 k-point for the optics, 62 empty bands, spin-polarised): 2.0 min on 16 vCPUs (AMD EPYC).", "Together these used 91 vCPU-minutes."]}}